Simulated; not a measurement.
{"formula": "Co5Ga", "space_group": "Cmmm", "property": "magnetic moments under pressure", "method": {"name": "r²SCAN, from cells of slightly less and more volume with the shape and atoms relaxed, at 0 K", "program": "dft", "known_error": "In our tests of r²SCAN on three strongly magnetic metals, the net moment's fall with pressure was within 12% of the measured one in two of them, but three times too small in YFe₂, and in 29 crystals whose d ln m/d ln V was 1 or more, another meta-GGA found no magnetic order in half, and typically differed by a factor of two in the rest."}, "notes": ["The remaining notes are on the crystal's structure and ground state.", "r²SCAN puts the magnetic metals Cr, Fe and Co too low in energy beside many of their compounds, so one that has been made can seem unstable, most of all where that element is among its competing phases.", "r²SCAN can give a metal moments that are too large, or that the real one lacks, and can choose the wrong order."], "caution": "Some of these results are doubtful; see the notes after them.", "structure": {"cell": {"a": 3.984, "b": 8.601, "c": 3.975}, "sites": [["Co", "2a", 0, 0, 0], ["Co", "4i", 0, 0.3287, 0], ["Co", "4j", 0, 0.17, 0.5], ["Ga", "2c", 0.5, 0, 0.5]], "relaxed_in": "r²SCAN", "starting_structure": "a calculated one from the Alexandria database"}, "values": {"log_moment_slope_with_log_volume": 0.53, "hydrostatic_bulk_modulus_GPa": 181}, "ground_state": {"method": "r²SCAN", "program": "dft", "energy_above_hull_meV_per_atom": 20, "magnetic_order": "ferromagnetic"}, "notes_on_the_results": {"notes": ["With 2% less and more volume (steps of 0.02 in ln V), and the shape and atoms relaxed, in the same magnetic order, the pressure changes by +3.91 and −3.33 GPa, which is a bulk modulus of 181 GPa. Each 1% of volume changes a by 0.37%, b by 0.27% and c by 0.36%.", "The integral of the spin density's size, which is 1.71 μB per atom, changes by −1.12% when squeezed and by +1.00% when stretched, so d ln m/d ln V is 0.53. The net moment changes by −0.097 and +0.086 μB per formula unit.", "Its elastic constants didn't settle whether the structure is mechanically stable, and these results are for it with its symmetry kept.", "The remaining notes are on the crystal's structure and ground state.", "The crystal's relaxation moved far from the starting structure."]}, "run_times": {"this_property": ["r²SCAN relaxation in a fixed cell, 8 runs (6 atoms, 1,400 k-points, spin-polarised): from 11 s (1 step) to 2.1 min (3 steps) on 16 vCPUs (AMD EPYC), summing to 5.4 min."]}}